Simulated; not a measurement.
{"formula": "TiV2Ga3", "space_group": "Cmmm", "property": "orbital make-up of the electronic states", "method": {"name": "r²SCAN, with Löwdin's projections of the states", "program": "our DFT code", "known_error": "In our tests on 61 crystals, our DFT code and VASP agreed within 0.05 eV on a centre and 1 point on a share nine times in ten, but another choice of orbitals often changes a share by 10 to 60% of itself, and typically moves a centre by 0.1 eV, or by 0.3 for an early metal's d and 0.7 for a metal's p."}, "notes": ["Our DFT code projects the states on free atoms' orbitals, made orthogonal by Löwdin's method, and our own script averages over energy, so counts and shares are approximate.", "A shell's centre is the mean energy of the middle 80% of its filled states, over all its element's atoms, and its marks are the means around their 10% and 90% points. Its count includes its share of the bonds, so a formally empty shell has one too.", "Energies are from the Fermi level, and states are counted down to −17 eV. A shell may have gaps between its marks, so its centre is a mean and needn't be a level. Weight in a distant band can pull a mark far out, and the centre too.", "Densities of states are of both spins, and are converged to about 5%, except beside narrow peaks and in dips. Those at the Fermi level are averaged over about 0.1 eV, so beside a steep edge they take in its tail.", "The rest of the states lies in shells that aren't named, such as most elements' outer s, or in no orbital, as between the atoms. Most metals' empty p shells aren't projected on, so their neighbours' counts and shares take in part of that weight.", "The remaining notes are on the crystal's structure and ground state.", "r²SCAN's large moments on V made several metals' volumes over 5% too large in our tests."], "caution": "The crystal's structure or ground state is in some doubt; see the notes after the results.", "values": {"filled_shells": {"Ti 3d": {"electrons_per_atom": 3.0, "centre_eV": -1.78, "lower_mark_eV": -4.9, "upper_mark_eV": -0.4}, "V 3d": {"electrons_per_atom": 3.9, "centre_eV": -1.86, "lower_mark_eV": -4.2, "upper_mark_eV": -0.6}, "Ga 4s": {"electrons_per_atom": 1.1, "centre_eV": -7.37, "lower_mark_eV": -10.2, "upper_mark_eV": -3.7}, "Ga 4p": {"electrons_per_atom": 2.4, "centre_eV": -3.74, "lower_mark_eV": -8.2, "upper_mark_eV": -1.4}}, "states_at_the_fermi_level_per_eV_per_atom": 0.41, "mean_states_per_eV_per_atom_in_ranges_from_the_fermi_level": {"−1.5 to 0 eV": 0.62, "−0.3 to 0 eV": 0.42, "0 to 0.3 eV": 0.4, "0 to 1.5 eV": 0.83}, "shares_at_the_fermi_level_percent": {"V 3d": 53, "Ti 3d": 25, "Ga 4p": 15, "Ga 4s": 1, "the rest": 5}, "states_at_the_fermi_level_per_eV_per_atom_of_its_element": {"Ti 3d": 0.63, "V 3d": 0.66, "Ga 4s": 0.011, "Ga 4p": 0.12}}, "structure": {"cell": {"a": 3.891, "b": 11.53, "c": 3.925}, "sites": [["Ti", "2a", 0, 0, 0], ["V", "4i", 0, 0.3266, 0], ["Ga", "2c", 0.5, 0, 0.5], ["Ga", "4j", 0, 0.1664, 0.5]], "relaxed_in": "r²SCAN", "starting_structure": "a calculated one from the Alexandria database"}, "ground_state": {"method": "r²SCAN", "program": "our DFT code", "energy_above_hull_meV_per_atom": 0, "magnetic_order": "antiferromagnetic"}, "notes_on_the_results": {"notes": ["Within 1.5 eV of the Fermi level the density of states, per eV and atom and averaged over about 0.1 eV, is highest (1.27) at +1.30 eV. Within 1.5 eV of the Fermi level it is lowest (0.40) at +0.20 eV.", "The remaining notes are on the crystal's structure and ground state.", "Only some starts reach its moments, and DFT often gives such a metal moments that the real one lacks, so this one's may not be real."]}, "run_times": {"this_property": ["Our DFT code, r²SCAN single point with density of states (12 atoms, 10×10×10 k-mesh, 18×18×18 k-mesh for the density of states, spin-polarised): 1.7 min on 16 vCPUs (AMD EPYC)."]}}